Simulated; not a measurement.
{"formula": "CuBSeS", "space_group": "Cc", "property": "point defect", "of": {"defect": "Cu vacancy"}, "method": {"name": "r²SCAN supercell at one k-point, searched from several starting structures in PBEsol, corrected for its size, and set against HSE06's band edges", "program": "VASP 6.6.1, with our DFT code for the band edges and the permittivity, and pydefect 0.10.1 for the correction"}, "notes": ["Charges from +1 to −1 were calculated, in a supercell of 64 atoms whose images lie 10.3 Å apart. There, at one mean-value k-point, away from Γ, VASP relaxed six defect structures with PBEsol, and then, with r²SCAN, the best at each charge that the defect held. A relaxation stops, often at its first step in the second functional, once it is predicted to gain under 4 meV more in the first or 8 meV in the second, and that gain is counted. One that runs out of steps may have up to 50 meV left. The size correction (after Kumagai and Oba) uses a static permittivity of 9.3 to 9.8 by axis.", "The remaining notes are on the crystal's structure and ground state.", "r²SCAN puts Cu's and Ag's filled d levels too high, so such a compound's gap is typically 0.6 to 1.1 eV too narrow, and can close."], "caution": "Some of these results are doubtful; see the notes after them.", "structure": {"cell": {"a": 7.272, "b": 7.272, "c": 5.846, "beta": 127.08}, "sites": [["Cu", "4a", 0, 0.137, 0], ["B", "4a", 0.0228, 0.385, 0.5011], ["Se", "4a", 0.165, 0.1479, 0.7502], ["S", "4a", 0.1161, 0.4019, 0.2516]], "relaxed_in": "r²SCAN", "starting_structure": "a calculated one from the Open Quantum Materials Database"}, "values": {"host_band_gap_eV": 2.37, "stable_charges": [0, -1], "transition_levels": [{"charges": "0/-1", "above_valence_band_eV": 0.07, "below_conduction_band_eV": 2.31, "kind": "shallow acceptor"}], "formation_energy_with_fermi_level_at_valence_band_top_eV": {"0": 0.51, "-1": 0.58}, "formation_energy_with_fermi_level_in_mid_gap_eV": -0.61, "growth_for_these_energies": {"favours_the_defect": "most", "chemical_potentials_from_elements_at_0_K_eV": {"Cu": -0.24}, "in_equilibrium_with": ["the phases into which the crystal would decompose, in its place", "solid BS from our own calculations", "solid CuBS₂ from the Materials Project", "solid B₂S₃ from our own calculations"]}, "opposite_growth": {"chemical_potentials_from_elements_at_0_K_eV": {"Cu": -0.17}, "in_equilibrium_with": ["the phases into which the crystal would decompose, in its place", "solid BS from our own calculations", "solid CuBS₂ from the Materials Project", "solid CuB₄S₂ from our own calculations"], "adds_to_formation_energy_eV": 0.08}}, "ground_state": {"method": "r²SCAN", "program": "our DFT code", "energy_above_hull_meV_per_atom": 35, "magnetic_order": "none"}, "notes_on_the_results": {"notes": ["Aligned by the mean electrostatic potential, HSE06's valence-band top lies 0.62 eV below r²SCAN's, and its conduction-band bottom 0.09 eV above r²SCAN's, whose gap is 1.66 eV with the supercell's settings. Unless it is said below, a deep level stays put while those edges move, so its depth changes by that edge's shift.", "The level (0/−1) is shallow: no deeper state of its hole was found by a search that began in PBEsol, and a hydrogen-like model with a calculated band mass of 0.44 free-electron masses binds it by roughly 0.066 eV.", "At a charge of −1, its 2 nearest S (at first 2.26 Å away) move about 0.05 Å inwards, and its 2 nearest Se (at first 2.39 Å away) move about 0.1 Å inwards.", "These energies put the crystal 35 meV per atom above its competing phases of other formulas, so it is taken as level with them, which narrows the chemical potentials' range or fixes them.", "With the Fermi level less than 1.80 eV below the conduction-band bottom its energy is below zero, so it would form until it had pushed the Fermi level back."], "on_the_method": {"known_error": "This sort of defect wasn't checked systematically, but donors' levels deeper than 0.1 eV were 0.4 eV from measured ones on average, and anion vacancies' 0.6 eV; formation energies were 0.5 eV off for Schottky and Frenkel pairs, nearly all in halides, and a like calculation of neutral oxygen vacancies was 0.8 eV off."}}, "run_times": {"this_property": ["Our DFT code, r²SCAN single point (8 atoms, 75 k-points): 12 s on 4 vCPUs (AMD EPYC).", "Our DFT code, HSE06 single point with band energies (8 atoms, 75 k-points, bands at 2 k-points): 49 s on 16 vCPUs (AMD EPYC).", "Our DFT code, r²SCAN single point with band energies (8 atoms, 150 k-points, bands at 4 k-points): 15 s on 4 vCPUs (AMD EPYC).", "Our DFT code, r²SCAN DFPT Γ-point phonons, permittivity and Born charges with their ground state (8 atoms, 120 k-points, further k-points of its own for the field's response): 44 s on 16 vCPUs (AMD EPYC).", "pydefect, finite-size charge corrections, 5 runs: 2 to 3 s each on 4 vCPUs, summing to 13 s.", "Its runs, timed or not, include those on the perfect crystal, and any on an element, but not those behind its hull of competing phases."]}}